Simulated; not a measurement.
{"formula": "Mg5Se4S", "space_group": "Immm", "property": "point defect", "of": {"defect": "interstitial S"}, "method": {"name": "DD-RSH-CAM supercell at one k-point, with the atoms held where r²SCAN left them after a search in PBEsol, and corrected for its size", "program": "VASP 6.6.1, with our DFT code for the band gap and the permittivities, and pydefect 0.10.1 for the correction"}, "notes": ["Charges from +2 to −2 were calculated, in a supercell of 60 atoms whose images lie 11.5 Å apart. There, at one mean-value k-point, away from Γ, VASP relaxed 16 defect structures with PBEsol, and then, with r²SCAN, the best at each charge that the defect held. A relaxation stops, often at its first step in the second functional, once it is predicted to gain under 4 meV more in the first or 8 meV in the second, and that gain is counted. One that runs out of steps may have up to 50 meV left. The size correction (after Kumagai and Oba) uses a static permittivity of 16.7 to 18.6 by axis.", "Each charge's spin was chosen at a k-point that splits degenerate levels, and in PBEsol unless another came close there, so a higher one may be the true one. Only its likeliest places were calculated, so a lower one may have been missed. Only the nearest neighbours are listed, so longer bonds may be left out.", "The remaining notes are on the crystal's structure and ground state.", "The gap in r²SCAN is typically 20 to 30% too narrow, by our tests."], "values": {"host_band_gap_eV": 3.15, "stable_charges": [1, 0], "transition_levels": [{"charges": "+1/0", "above_valence_band_eV": 0.24, "below_conduction_band_eV": 2.91}]}, "structure": {"cell": {"a": 3.83, "b": 5.422, "c": 19.167}, "sites": [["Mg", "2a", 0, 0, 0], ["Mg", "4i", 0, 0, 0.2016], ["Mg", "4i", 0, 0, 0.4055], ["Se", "4j", 0.5, 0, 0.0991], ["Se", "4j", 0.5, 0, 0.302], ["S", "2d", 0.5, 0, 0.5]], "relaxed_in": "r²SCAN", "starting_structure": "a calculated one from the Alexandria database"}, "ground_state": {"method": "r²SCAN", "program": "our DFT code", "energy_above_hull_meV_per_atom": 17, "magnetic_order": "none"}, "notes_on_the_results": {"notes": ["VASP then ran DD-RSH-CAM on five of the defect's structures and on the perfect cell, with the atoms held. Those are the states that were stable in r²SCAN or might become so, and the hybrid hasn't tested any other charge. The valence-band top is the perfect cell's highest level, moved by r²SCAN's step from its k-point to the true top, and the gap of 3.1 eV is DD-RSH-CAM's by our DFT code. DD-RSH-CAM's share of exact exchange falls from 100% at short range to 18% at long range, which is the inverse of the crystal's electronic permittivity, and is half way between at 0.4 Å.", "As the Fermi level rises through the gap, the defect's charge goes from +1 to 0. (+1/0) lies 0.24 eV above the valence-band top and 2.91 eV below the conduction-band bottom. No negative state was found to be stable in the gap (though the crossing (0/−2) lies only 0.03 eV inside the conduction band).", "Counting from the valence-band top, the study from r²SCAN's energies, in HSE06's gap of 2.7 eV, has (+1/0) at 0.20 eV. That puts (+1/0) 2.50 eV below HSE06's conduction-band bottom.", "At a charge of 0, it has 1 S at 2.00 Å and 1 Mg at 2.43 Å, and one S atom has moved 1.0 Å away from it. At a charge of +1, with one unpaired electron and 69% of the atoms' spin on two S and two Se, it has 1 S at 1.98 Å, and one S atom has moved 1.0 Å away from it."], "on_the_method": {"known_error": "This sort of defect wasn't checked systematically, but donors' levels deeper than 0.1 eV were 0.4 eV from measured ones on average, and anion vacancies' 0.2 eV."}}, "run_times": {"this_property": ["Our DFT code, r²SCAN DFPT permittivity and Born charges with their ground state (10 atoms, 80 k-points, further k-points of its own for the field's response): 18 s on 16 vCPUs (AMD EPYC).", "Our DFT code, RPA@r²SCAN dielectric matrix at one q-point with its ground state (10 atoms, 9 k-points, 830 empty bands, 150 eV screening cutoff): 24 s on 16 vCPUs (AMD EPYC).", "Our DFT code, DD-RSH-CAM single point (10 atoms, 64 k-points): 58 s on 16 vCPUs (AMD EPYC).", "Our DFT code, DD-RSH-CAM's screened stand-in single point with band energies (10 atoms, 64 k-points, bands at 1 k-point): 81 s on 16 vCPUs (AMD EPYC).", "Our DFT code, r²SCAN single point (10 atoms, 48 k-points): 8 s on 4 vCPUs (AMD EPYC).", "Our DFT code, HSE06 single point with band energies (10 atoms, 64 k-points, bands at 1 k-point): 61 s on 16 vCPUs (AMD EPYC).", "Our DFT code, r²SCAN single point with band energies (10 atoms, 144 k-points, bands at 4 k-points): 11 s on 4 vCPUs (AMD EPYC).", "Our DFT code, r²SCAN DFPT Γ-point phonons, permittivity and Born charges with their ground state (10 atoms, 80 k-points, further k-points of its own for the field's response): 34 s on 16 vCPUs (AMD EPYC).", "pydefect, finite-size charge corrections, 19 runs: 2 to 3 s each on 4 vCPUs, summing to 40 s.", "Its runs, timed or not, include those on the perfect crystal, and the semilocal search for the defect's structures."]}}